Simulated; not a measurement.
{"formula": "BaPtTeO6", "space_group": "P312", "property": "second-order optical susceptibility", "method": {"name": "r²SCAN perturbation theory to third order, for the electrons at low frequency with the ions held", "program": "The DFT code, with our own scripts for the figures over directions", "known_error": "In our tests on 17 crystals with gaps over 1.5 eV in r²SCAN, a main entry was typically 15% from the one measured with infrared light and at worst 3 times it, in NaNO₂, and small entries were far rougher."}, "notes": ["The response has local fields but no excitons, and keeps r²SCAN's own gap, which is about 2.7 eV on its k-mesh, though a mesh can miss the band edges.", "d is half of χ⁽²⁾, in Voigt's notation with x along a and z along c. Symmetry, and Kleinman's at low frequency, gives the entries that aren't listed, and all change sign in the inverted crystal.", "A powder's d is Kurtz and Perry's root mean square over orientations, which ignores phase matching. The largest d is a size, without its sign.", "Miller's ratio is the powder's d over the cube of the mean linear susceptibility.", "A direction in square brackets is a lattice vector's.", "The values leave out spin–orbit coupling.", "The remaining notes are on the crystal's structure and ground state.", "In our tests on compounds of Rh, Ir, Pd, Pt or Au with oxygen or a halogen, the gap in r²SCAN was typically 30 to 50% narrower than HSE06's, which may itself be too wide.", "With spin–orbit coupling a gap in r²SCAN is usually too narrow, so it needn't be nearer the real one than the gap without."], "structure": {"cell": {"a": 5.255, "c": 5.831}, "sites": [["Ba", "1a", 0, 0, 0], ["Pt", "1d", "1/3", "2/3", 0.5], ["Te", "1f", "2/3", "1/3", 0.5], ["O", "6l", 0.3773, 0.01, 0.6865]], "relaxed_in": "r²SCAN", "starting_structure": "a calculated one, made by putting other elements into a structure from the Materials Project or the Crystallography Open Database and relaxing it with the learned potential PET-OMat"}, "values": {"powder_d_pm_per_V": 1.74, "largest_d_with_pump_and_harmonic_polarised_alike_pm_per_V": 2.52, "light_polarised_for_that_d": "along [1 −1 0]", "d_pm_per_V": {"d22": 2.52}, "refractive_indices_for_light_polarised": {"across c": 2.112, "along c": 1.775}, "miller_ratio_pm_per_V": 0.063}, "ground_state": {"method": "r²SCAN", "program": "dft", "energy_above_hull_meV_per_atom": 0, "magnetic_order": "none"}, "run_times": {"this_property": ["r²SCAN DFPT Raman tensors and χ⁽²⁾ with their ground state (9 atoms, 100 k-points, further k-points of its own for the field's response): 27 s on 16 vCPUs (AMD EPYC)."]}}